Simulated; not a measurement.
{"formula": "YPSe2S2", "space_group": "P-1", "property": "phonon spectrum", "method": {"name": "harmonic phonons by finite displacements in r²SCAN+rVV10", "program": "The DFT code for the forces and phonopy 4.13 for the interpolation, with our own scripts for the force constants and sums", "known_error": "In our tests of r²SCAN on insulators without moments, the highest optical frequency at Γ, without any longitudinal shift, was typically 1.3% from the measured one (91 crystals) and the entropy at 298 K 1.2% (62), with nine in ten within about 6 and 4%, but one soft polar mode was 30% too low."}, "notes": ["The force constants are from frozen waves at 8 distinct wavevectors, on a superlattice that is at least 13 Å across.", "The LO–TO splitting is from Born charges and ε∞ found by perturbation theory with r²SCAN.", "The optical frequencies at Γ are without the shift of the longitudinal modes.", "The sums over the modes are given whether or not the crystal survives to each temperature, and leave out anharmonicity and thermal expansion.", "An instability between the calculated wavevectors could be missed, as could a weak one to a uniform strain.", "The Debye temperature is that of a Debye spectrum with the same mean frequency, and can lie far from the usual one, which rests on the sound waves.", "The dispersion's lines are in the reciprocal axes of the conventional cell, and run from Γ up to the wave that doubles the primitive cell. A point with * is interpolated, which is least sure for the lowest branches, and can make a real mode imaginary. At ζ = 0 the longitudinal modes have their shift for that direction.", "Wavevectors q are in the reciprocal axes of the conventional cell.", "The remaining notes are on the crystal's structure and ground state.", "The gap in r²SCAN+rVV10 is typically 20 to 30% too narrow, by our tests."], "structure": {"cell": {"a": 6.524, "b": 6.733, "c": 6.853, "alpha": 86.01, "beta": 87.14, "gamma": 84.84}, "sites": [["Y", "2i", 0.2068, 0.2064, 0.0664], ["P", "2i", 0.3038, 0.7627, 0.795], ["Se", "2i", 0.1081, 0.5202, 0.7451], ["Se", "2i", 0.3777, 0.764, 0.1093], ["S", "2i", 0.1016, 0.0125, 0.7414], ["S", "2i", 0.4393, 0.2474, 0.3778]], "relaxed_in": "r²SCAN+rVV10", "starting_structure": "a calculated one from the Open Quantum Materials Database"}, "values": {"has_imaginary_modes": false, "highest_frequency_cm-1": 610, "optical_frequencies_at_gamma_cm-1": [79, 79, 83, 89, 95, 104, 106, 118, 123, 126, 133, 146, 149, 156, 157, 168, 170, 203, 206, 229, 238, 252, 258, 264, 272, 312, 318, 439, 442, 506, 507, 588, 594], "highest_longitudinal_frequency_at_gamma_cm-1": 610, "frequencies_at_zone_boundary_cm-1": {"q = (0, 0, 1/2)": [20, 31, 43, 75, 77, 83, 86, 97, 99, 104, 114, 119, 129, 136, 146, 151, 152, 159, 169, 172, 204, 205, 232, 239, 252, 254, 262, 278, 313, 317, 441, 446, 505, 510, 591, 599], "q = (1/2, 0, 1/2)": [37, 44, 52, 58, 84, 86, 92, 105, 105, 110, 115, 119, 122, 135, 140, 146, 155, 157, 174, 181, 204, 216, 232, 243, 244, 258, 265, 280, 314, 315, 443, 443, 505, 512, 594, 608], "q = (0, 1/2, 0)": [37, 41, 42, 60, 65, 92, 98, 104, 106, 107, 123, 123, 127, 141, 153, 160, 162, 166, 168, 171, 208, 210, 227, 235, 249, 252, 267, 268, 310, 317, 437, 447, 507, 517, 586, 590], "q = (1/2, 1/2, 0)": [38, 55, 67, 75, 76, 83, 92, 95, 101, 111, 120, 126, 132, 135, 143, 158, 162, 162, 182, 183, 204, 214, 225, 241, 251, 252, 266, 271, 311, 315, 432, 450, 509, 511, 594, 595], "q = (0, 1/2, 1/2)": [39, 47, 48, 62, 65, 88, 100, 104, 106, 108, 118, 124, 126, 141, 154, 159, 162, 166, 168, 169, 207, 208, 229, 237, 245, 252, 266, 271, 310, 314, 438, 446, 505, 515, 590, 591], "q = (1/2, 1/2, 1/2)": [39, 58, 64, 75, 76, 83, 85, 96, 108, 113, 118, 125, 134, 134, 141, 159, 159, 160, 179, 185, 204, 215, 230, 240, 245, 254, 267, 271, 310, 314, 437, 445, 508, 512, 592, 597], "q = (1/2, 0, 0)": [42, 47, 52, 53, 86, 87, 99, 104, 104, 105, 117, 118, 121, 125, 141, 146, 157, 157, 174, 184, 204, 214, 230, 245, 251, 259, 262, 280, 313, 318, 439, 446, 507, 510, 597, 609]}, "dispersion_cm-1": {"(ζ, 0, 0)": {"ζ = 0": [0, 0, 0, 79, 79, 83, 89, 95, 104, 106, 118, 123, 126, 137, 146, 149, 156, 157, 170, 181, 206, 209, 238, 239, 254, 258, 264, 281, 312, 318, 442, 444, 507, 507, 594, 608], "ζ = 1/4*": [22, 27, 49, 64, 79, 87, 95, 98, 105, 105, 115, 117, 130, 135, 143, 145, 156, 159, 169, 184, 204, 212, 234, 244, 250, 259, 263, 280, 312, 318, 440, 446, 507, 509, 595, 608], "ζ = 1/2": [42, 47, 52, 53, 86, 87, 99, 104, 104, 105, 117, 118, 121, 125, 141, 146, 157, 157, 174, 184, 204, 214, 230, 245, 251, 259, 262, 280, 313, 318, 439, 446, 507, 510, 597, 609]}, "(0, ζ, 0)": {"ζ = 0": [0, 0, 0, 79, 83, 83, 89, 96, 104, 106, 118, 124, 126, 134, 146, 153, 156, 167, 170, 174, 204, 206, 230, 238, 253, 258, 264, 273, 312, 318, 442, 449, 507, 516, 589, 594], "ζ = 1/4*": [17, 25, 42, 67, 72, 86, 97, 100, 104, 110, 121, 123, 126, 136, 151, 153, 160, 165, 170, 172, 206, 208, 229, 237, 251, 255, 265, 271, 311, 318, 440, 448, 507, 516, 588, 592], "ζ = 1/2": [37, 41, 42, 60, 65, 92, 98, 104, 106, 107, 123, 123, 127, 141, 153, 160, 162, 166, 168, 171, 208, 210, 227, 235, 249, 252, 267, 268, 310, 317, 437, 447, 507, 517, 586, 590]}, "(0, 0, ζ)": {"ζ = 0": [0, 0, 0, 79, 79, 83, 89, 96, 104, 106, 118, 123, 126, 135, 146, 149, 156, 157, 169, 170, 203, 206, 229, 238, 252, 258, 264, 276, 312, 320, 442, 442, 507, 509, 593, 594], "ζ = 1/4*": [14, 21, 29, 77, 80, 83, 86, 98, 101, 106, 115, 121, 128, 135, 146, 150, 154, 159, 168, 171, 204, 206, 230, 238, 252, 256, 262, 277, 313, 318, 441, 444, 506, 510, 591, 597], "ζ = 1/2": [20, 31, 43, 75, 77, 83, 86, 97, 99, 104, 114, 119, 129, 136, 146, 151, 152, 159, 169, 172, 204, 205, 232, 239, 252, 254, 262, 278, 313, 317, 441, 446, 505, 510, 591, 599]}}, "density_of_states": {"bin_width_cm-1": 40, "percent_of_modes": [4, 9, 18, 16, 8, 10, 12, 6, 0, 0, 2, 3, 6, 0, 4, 1]}, "mean_frequency_cm-1": 219, "mean_frequency_by_element_cm-1": {"Y": 137, "P": 395, "Se": 141, "S": 250}, "debye_temperature_of_the_mean_frequency_K": 420, "widest_gap_cm-1": 112, "branch_groups": [{"branches": 20, "range_cm-1": [0, 185], "kinetic_energy_percent": {"Se": 50, "Y": 26, "S": 19}}, {"branches": 2, "range_cm-1": [202, 216], "kinetic_energy_percent": {"S": 57, "Se": 17, "P": 14, "Y": 12}}, {"branches": 6, "range_cm-1": [225, 285], "kinetic_energy_percent": {"S": 72, "Se": 13}}, {"branches": 2, "range_cm-1": [310, 320], "kinetic_energy_percent": {"S": 52, "Se": 27, "P": 20}}, {"branches": 2, "range_cm-1": [432, 461], "kinetic_energy_percent": {"P": 82, "Se": 14}}, {"branches": 2, "range_cm-1": [504, 518], "kinetic_energy_percent": {"P": 56, "S": 43}}, {"branches": 2, "range_cm-1": [586, 610], "kinetic_energy_percent": {"P": 61, "S": 39}}], "zero_point_energy_meV_per_atom": 40.7, "vibrational_free_energy_meV_per_atom": {"50 K": 40, "100 K": 36, "200 K": 18, "298 K": -10, "600 K": -136, "1000 K": -361}, "vibrational_entropy_J_per_K_mol_atoms": {"50 K": 4.0, "100 K": 11.2, "200 K": 22.9, "298 K": 31.3, "600 K": 47.6, "1000 K": 60.1}, "isochoric_heat_capacity_J_per_K_mol_atoms": {"50 K": 6.9, "100 K": 13.8, "200 K": 19.8, "298 K": 22.1, "600 K": 24.1, "1000 K": 24.6}, "isochoric_specific_heat_at_298_K_J_per_g_K": 0.388, "mean_on_site_force_constant_N_per_m": {"Y": 123, "P": 340, "Se": 125, "S": 156}, "rms_displacement_along_one_axis_at_298_K_Å": {"Y": 0.125, "P": 0.115, "Se": 0.128, "S": 0.131}, "rms_displacement_along_one_axis_at_0_K_Å": {"Y": 0.044, "P": 0.048, "Se": 0.047, "S": 0.056}, "rms_displacement_by_axis_at_298_K_Å": {"Y": {"a": 0.103, "b": 0.123, "c": 0.145}, "P": {"a": 0.103, "b": 0.11, "c": 0.131}, "Se": {"a": 0.118, "b": 0.126, "c": 0.14}, "S": {"a": 0.119, "b": 0.138, "c": 0.135}}}, "ground_state": {"method": "r²SCAN+rVV10", "program": "dft", "energy_above_hull_meV_per_atom": 5, "magnetic_order": "none"}, "notes_on_the_results": {"notes": ["The zone's boundary is listed only where a wave doubles the cell. The softest mode there has 48% of its kinetic energy on Se, 30% on Y and 14% on S, and moves the atoms mostly along b."]}, "run_times": {"this_property": ["r²SCAN+rVV10 single point, 163 runs: from 7 s (12 atoms, 96 k-points) to 27 s (24 atoms, 48 k-points) on 16 vCPUs (AMD EPYC), summing to 52 min.", "r²SCAN DFPT permittivity and Born charges with their ground state (12 atoms, 48 k-points, further k-points of its own for the field's response): 28 s on 16 vCPUs (AMD EPYC).", "phonopy, phonon spectrum and thermal properties from given force constants (12 atoms): 9 s on 4 vCPUs (Intel Xeon).", "phonopy, phonon density of states from given force constants (12 atoms): 4 s on 4 vCPUs (Intel Xeon).", "phonopy, phonon dispersion from given force constants (12 atoms): 1 s on 4 vCPUs (Intel Xeon).", "Together these used 14 vCPU-hours."]}}